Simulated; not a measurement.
{"formula": "CsI", "space_group": "Pm-3m", "property": "the optical frequencies, with the atoms that move in each", "method": {"name": "lattice dynamics at Γ, starting from the crystal as relaxed in rVV10", "program": "VASP 6.6.1", "run_in": "rVV10", "as_run": ["VASP calculated the vibrations at Γ from displacements in rVV10, for the relaxed crystal."], "in_general": "The harmonic frequencies at the zone centre of the primitive cell are calculated in the ground state's own method and magnetic order, for a metal or an insulator. They leave out the longitudinal shift, anharmonicity and the rest of the zone, so they can't show that a crystal is stable. Against 15 or more crystals' measurements, r²SCAN's and HSE06's highest frequency was typically 2 or 3% off, more if soft. Our DFT code gives the force constants, or VASP the forces on displaced atoms, from which our own scripts take them. The scripts impose the crystal's symmetry and the acoustic sum rule, and find the modes."}, "notes": ["VASP calculated the vibrations at Γ from displacements in rVV10, for the relaxed crystal."], "values": {"lowest_optical_vibration_at_Γ_in_cm⁻¹": 65, "highest_vibration_at_Γ_without_the_longitudinal_shift_in_cm⁻¹": 65}, "structure": {"cell": {"a": 4.545}, "sites": [["Cs", "1a", 0, 0, 0], ["I", "1b", 0.5, 0.5, 0.5]], "relaxed_in": "rVV10", "starting_structure": "a measured one from the Crystallography Open Database"}, "notes_on_the_results": {"notes": ["Optical vibrations at Γ in cm⁻¹: 65 (×3). Its kinetic energy is 51% I and 49% Cs. In a polar crystal these are the transverse frequencies.", "Each element's frequency in cm⁻¹, if one of its atoms moved in every primitive cell, all in step, with the other atoms held, as a root mean square over sites and directions: Cs 46 and I 47. The root mean square of all the frequencies at Γ, with the three acoustic ones as zero, is 46 cm⁻¹."]}, "run_times": {"this_calculation": ["VASP, rVV10 forces in one displaced cell for Γ phonons, 2 runs (2 atoms, 5×5×5 k-mesh): 39 to 40 s each on 16 vCPUs (AMD EPYC)."]}}